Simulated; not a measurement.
{"formula": "Ba4TiN4", "space_group": "P-1", "property": "point defect", "of": {"defect": "La on Ba's site", "site": ["Ba", "2i", 0.2114, 0.005, 0.0617]}, "method": {"name": "r²SCAN supercell at one k-point, searched from several starting structures in PBEsol, relaxed in VASP, given its energies by single points in our DFT code, corrected for its size, and set against HSE06's band edges", "program": "VASP 6.6.1 for the supercells' structures, with our DFT code for their energies, our DFT code for the band edges and the permittivity, and pydefect 0.10.1 for the correction", "known_error": "Twenty donors' levels were 0.15 eV from measured ones on average, but the seven deeper than 0.1 eV were 0.4 off and the worst 1.4; formation energies were 0.5 eV off for Schottky and Frenkel pairs, nearly all in halides, and a like calculation of neutral oxygen vacancies was 0.8 eV off. All those tests but the oxygen vacancies' had VASP's energies for the supercells, and not our DFT code's. The cells weren't relaxed again in our DFT code, which would usually change the energies only slightly."}, "notes": ["Only the nearest neighbours are listed, so longer bonds may be left out.", "The remaining notes are on the crystal's structure and ground state.", "The gap in r²SCAN is typically 20 to 30% too narrow, by our tests."], "caution": "Some of these results are doubtful; see the notes after them.", "structure": {"cell": {"a": 6.716, "b": 6.79, "c": 9.646, "alpha": 72.2, "beta": 79.42, "gamma": 66}, "sites": [["Ba", "2i", 0.2114, 0.005, 0.0617], ["Ba", "2i", 0.2471, 0.7304, 0.4604], ["Ba", "2i", 0.2697, 0.0766, 0.6542], ["Ba", "2i", 0.2914, 0.5245, 0.8797], ["Ti", "2i", 0.2312, 0.3381, 0.2562], ["N", "2i", 0.035, 0.1746, 0.3177], ["N", "2i", 0.0755, 0.6388, 0.1373], ["N", "2i", 0.4004, 0.3141, 0.4113], ["N", "2i", 0.4591, 0.1807, 0.1267]], "relaxed_in": "r²SCAN", "starting_structure": "a calculated one from the Materials Project"}, "values": {"host_band_gap_eV": 1.67, "stable_charges": [1, 0], "further_charges_may_be_stable": true, "transition_levels": [{"charges": "+1/0", "above_valence_band_eV": 1.66, "below_conduction_band_eV": 0.02, "kind": "shallow donor"}], "formation_energy_with_fermi_level_at_valence_band_top_eV": {"+1": -0.85, "0": 0.81}, "formation_energy_with_fermi_level_in_mid_gap_eV": -0.01, "growth_for_these_energies": {"chemical_potentials_from_elements_at_0_K_eV": {"La": -2.32, "Ba": -0.55}, "in_equilibrium_with": ["the phases into which the crystal would decompose, in its place", "solid Ba₁₂N₇ from our own calculations", "solid BaN₂ from the Materials Project", "solid LaN from our own calculations"]}}, "ground_state": {"method": "r²SCAN", "program": "our DFT code", "energy_above_hull_meV_per_atom": 44, "magnetic_order": "none"}, "notes_on_the_results": {"notes": ["Charges from +1 to −1 were calculated, in a supercell of 54 atoms whose images lie 10.7 Å apart. There, at one mean-value k-point, away from Γ, VASP relaxed twelve defect structures with PBEsol, and then, with r²SCAN, the best at each charge that the defect held. A relaxation stops, often at its first step in the second functional, once it is predicted to gain under 4 meV more in the first or 8 meV in the second, and that gain is counted. One that runs out of steps may have up to 50 meV left. The size correction (after Kumagai and Oba) uses a static permittivity of 21 to 31 by axis. Of three sites it is on the one that is lowest at a charge of +1, by 0.22 and 0.41 eV in PBEsol. Its other charges were started only there, and on another site its levels may differ. Of the four sites that Ba has, only three were calculated.", "Aligned by the mean electrostatic potential, HSE06's valence-band top lies 0.43 eV below r²SCAN's, and its conduction-band bottom 0.16 eV above r²SCAN's, whose gap is 1.09 eV with the supercell's settings. Unless it is said below, a deep level stays put while those edges move, so its depth changes by that edge's shift.", "The formation energies and levels are from single points in our DFT code with r²SCAN, at the same k-point, on the structures that VASP relaxed: the perfect cell's and the defect's at a charge of +1. The elements' energies are our DFT code's too, as the chemical potentials are. The structures, the spins, the orbitals that decide which states count and the band masses are VASP's. So are r²SCAN's own gap and band edges above.", "The level (+1/0) is shallow: no deeper state of its electron was found by a search that began in PBEsol, and a hydrogen-like model with a calculated band mass of 0.76 free-electron masses binds it by roughly 0.015 eV.", "At a charge of +1, it has 5 N at 2.45 to 2.62 Å, where Ba had 5 N at 2.65 to 2.89 Å.", "By these energies the crystal can't form from N₂ at 1000 K and 1 bar (−1.03 eV for N), so, of the growths that its competing phases allow, the one that needs the least of that gas is taken, whether or not it is the best. These energies put the crystal 44 meV per atom above its competing phases of other formulas, so it is taken as level with them, which narrows the chemical potentials' range or fixes them.", "Where La has a partly filled d or f shell, its levels are less sure, since r²SCAN misplaces such a shell. At a charge of −1 the extra electrons spread widely from each of the search's usual starting structures that settled in PBEsol, whose conduction band lies too low. So four distorted starting structures were relaxed again at a k-point where that band lies 0.08 eV higher. None gave a settled structure with those electrons localised in the gap. A DX centre isn't ruled out.", "With the Fermi level less than 0.85 eV above the valence-band top its energy is below zero, so it would form until it had pushed the Fermi level back."]}, "run_times": {"this_property": ["Our DFT code, r²SCAN single point (18 atoms, 24 k-points): 18 s on 4 vCPUs (Intel Xeon).", "Our DFT code, HSE06 single point with band energies (18 atoms, 48 k-points, bands at 1 k-point): 2.6 min on 32 vCPUs (Intel Xeon).", "Our DFT code, r²SCAN single point with band energies (18 atoms, 60 k-points, bands at 4 k-points): 10 s on 16 vCPUs (Intel Xeon).", "Our DFT code, r²SCAN DFPT Γ-point phonons, permittivity and Born charges with their ground state (18 atoms, 75 k-points, further k-points of its own for the field's response): 91 s on 16 vCPUs (AMD EPYC).", "pydefect, finite-size charge corrections, 11 runs: 2 to 4 s each on 4 vCPUs (Intel Xeon), summing to 32 s.", "Our DFT code, r²SCAN single point, 2 runs (54 atoms, 1 k-point): 18 s and 29 s (charged cell) on 4 vCPUs (Intel Xeon).", "Its runs, timed or not, include those on the perfect crystal, and any on an element, but not those behind its hull of competing phases."]}}